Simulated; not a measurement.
{"formula": "TlAmS2", "space_group": "R-3m", "property": "plasma frequency and Fermi velocity", "method": {"name": "r²SCAN+rVV10", "program": "The DFT code and BoltzTraP2 26.3.1", "known_error": "In our tests on 28 metals, its plasma frequencies missed the measured ones by 13% in the median and were mostly too high, most of all in the magnets Fe and FeSn, at 1.7 and 2.6 times the measured."}, "notes": ["BoltzTraP2 interpolated the bands from 299 irreducible k-points. The sums over the Fermi surface are at 300 K, without spin–orbit coupling. The plasma frequency is Drude's, unscreened. All electrons are taken to have one mean free path λ, which isn't calculated. Correlations that make electrons heavier are left out.", "In reality an actinide's 5f bands are much changed by spin–orbit coupling and by correlation, which are left out, so these figures are only a rough guide wherever those bands reach the Fermi level.", "These are the figures of the magnetic order that is given, and can change much with that order.", "The remaining notes are on the crystal's structure and ground state.", "Nearly all the compounds of Am from which the hull is built are copies of like elements' compounds, so a missing competing phase is likelier than usual.", "A partly filled 5f shell has several states in r²SCAN, and a calculation can end in one that is up to 0.1 eV per atom above the lowest, with another gap and another ranking of the magnetic orders. In our tests against measurement, r²SCAN bound trivalent americium too weakly, by about 0.8 eV for each Am atom, and tetravalent by 0.4. So it can make americium divalent where it really isn't.", "The ground state's moments on americium are the spins alone, without the orbital moments that spin–orbit coupling brings. In trivalent americium, the usual kind, the orbital moment cancels the spin, so americium may really have no moment.", "r²SCAN puts the filled 5f levels of americium too high and the empty ones too low, which can close a gap.", "r²SCAN+rVV10 can give a metal moments that are too large, or that the real one lacks, and can choose the wrong order."], "caution": "Some of these results are doubtful; see the notes after them.", "structure": {"cell": {"a": 4.113, "c": 21.836}, "sites": [["Tl", "3a", 0, 0, 0], ["Am", "3b", 0, 0, 0.5], ["S", "6c", 0, 0, 0.2336]], "relaxed_in": "r²SCAN+rVV10", "starting_structure": "a guess, made by putting other elements into another crystal's structure, with its cell estimated from like compounds, by learned potentials and a fit to DFT's volumes"}, "values": {"plasma_frequency_eV": 1.58, "rms_fermi_velocity_1e5_m_per_s": 2.4, "resistivity_times_mean_free_path_1e-16_ohm_m2": 48.6, "lowest_plasma_frequency_eV": 0.08, "highest_plasma_frequency_eV": 1.93, "resistivity_times_mean_free_path_along_best_axis_1e-16_ohm_m2": 32.4, "resistivity_times_mean_free_path_along_worst_axis_1e-16_ohm_m2": null}, "ground_state": {"method": "r²SCAN+rVV10", "program": "dft", "energy_above_hull_meV_per_atom": 0, "magnetic_order": "antiferromagnetic", "kind_of_order_is_decided_in_this_method": false}, "notes_on_the_results": {"notes": ["The plasma frequency is 1.93 eV in the ab plane and 0.08 along c, with a root mean square of 1.58. On their own k-mesh, these sums have 0.44 states per eV and atom at the Fermi level.", "The resistivity times λ is 32.4 × 10⁻¹⁶ Ω m² in the ab plane and 17000 along c, with a harmonic mean of 48.6. A product of over 999 isn't given as a value, since it is only rough, and the k-mesh's noise can make it far too low.", "A plasma frequency under 0.2 eV may be mostly the k-mesh's noise.", "The remaining notes are on the crystal's structure and ground state.", "The magnetic order is undecided, since the lowest states are too close to rank with confidence."]}, "run_times": {"this_property": ["r²SCAN+rVV10 single point with band energies, 5 runs (8 atoms, 1,024 k-points, spin-polarised): from 37 s (bands at 111 k-points) to 79 s (bands at 299 k-points) on 16 vCPUs (Intel Xeon), summing to 4.8 min.", "BoltzTraP2, band interpolation and Boltzmann transport, 3 runs (8 atoms, 6 bands): from 3 s (111 irreducible k-points) to 4 s (49 irreducible k-points) on 4 vCPUs, summing to 10 s.", "Together these used 78 vCPU-minutes."]}}